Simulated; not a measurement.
{"formula": "Co2RhPt", "space_group": "P4/mmm", "property": "relaxed structure and formation energy", "method": {"name": "r²SCAN", "program": "dft", "known_error": "On magnetic metals in our tests, it missed measured formation enthalpies by 0.08 eV per atom and volumes by 2% on average. Its competing phases and elements may have used any of our builds. Put on one zero, their energies agreed within 0.13 meV per atom in nine of ten, but about one magnetic run in fifty ended in another state."}, "notes": ["A learned potential took the relaxation's first steps, and DFT finished it. No distortion of lower symmetry was looked for, except any that an order of spins or orbitals brings, so the crystal may be unstable against one.", "The values with spin–orbit coupling rest on a further run, with no atom moved and the spins started along c. All the others leave it out.", "The hull is built from a list of measured and predicted phases of these elements, in the same method. Most of those were relaxed by a learned potential and then loosely by DFT, which in a few left the potential's cell as it was.", "In our tests the cohesive energies of 22 transition metals missed by 0.4 eV per atom on average, and a compound carries its elements' errors in proportion.", "The states at the Fermi level are averaged over about 0.1 eV.", "The formation energy is relative to ferromagnetic fcc Co (lower in r²SCAN than its usual form), fcc Rh and fcc Pt.", "r²SCAN puts the magnetic metals Cr, Fe and Co too low in energy beside many of their compounds, so one that has been made can seem unstable, most of all where that element is among its competing phases. In our tests, the formation energies of CoSb, Co₂P, Zr₂Co, HfCo₂, FeGe, FeSi and Cr₃Si lay about 0.1 to 0.2 eV per atom above measured ones, but those of Pt's alloys with Cr or Fe (CrPt₃, FePt, FePt₃ and Fe₃Pt) lay about as far below.", "The magnetic orders were compared without spin–orbit coupling, which is strong on Rh, and can change which is lowest.", "r²SCAN can give a metal moments that are too large, or that the real one lacks, and can choose the wrong order."], "values": {"formation_energy_eV_per_atom": -0.073, "energy_above_hull_meV_per_atom": 20, "cohesive_energy_eV_per_atom": 5.22, "band_gap_eV": 0.0, "states_at_fermi_level_per_eV_per_atom": 0.75, "unenhanced_sommerfeld_coefficient_mJ_per_K2_per_mol_of_atoms": 1.76, "density_g_per_cm3": 13.23, "volume_Å3_per_atom": 13.05, "magnetic_order": "ferromagnetic", "kind_of_order_is_decided_in_this_method": true, "net_moment_μB_per_formula_unit": 5.45, "formation_energy_with_spin_orbit_eV_per_atom": -0.067, "band_gap_with_spin_orbit_eV": 0.0, "states_at_fermi_level_with_spin_orbit_per_eV_per_atom": 0.81, "dimensions_of_bonding": 3, "is_polar": false, "nearest_neighbours_Å": {"Co–Pt": 2.63, "Co–Rh": 2.63}, "neighbours": {"Co": "4 Rh at 2.63 Å, 4 Pt at 2.63 Å and 4 Co at 2.67 Å [cuboctahedron]", "Rh": "8 Co at 2.63 Å and 4 Pt at 2.67 Å [cuboctahedron]", "Pt": "8 Co at 2.63 Å and 4 Rh at 2.67 Å [cuboctahedron]"}, "shortest_distances_of_other_pairs_Å": {"Rh–Rh": 3.65, "Pt–Pt": 3.65}, "lowest_mixture_of_other_formulas": [{"formula": "Co3Pt", "space_group": "P6_3/mmc", "share_of_atoms": 0.6, "formation_energy_eV_per_atom": -0.117, "structure_is_from": "the Materials Project"}, {"formula": "Rh", "share_of_atoms": 0.25}, {"formula": "CoPt2", "space_group": "I4/mmm", "share_of_atoms": 0.15, "formation_energy_eV_per_atom": -0.152, "structure_is_from": "Alexandria"}], "energy_above_that_mixture_meV_per_atom": 20}, "structure": {"cell": {"a": 3.779, "c": 3.654}, "sites": [["Co", "2e", 0, 0.5, 0.5], ["Rh", "1a", 0, 0, 0], ["Pt", "1c", 0.5, 0.5, 0]], "relaxed_in": "r²SCAN", "before_relaxation": {"source": "a calculated one from the Alexandria database", "space_group": "P4/mmm", "cell": {"a": 3.796, "c": 3.667}, "sites": [["Co", "2e", 0, 0.5, 0.5], ["Rh", "1a", 0, 0, 0], ["Pt", "1c", 0.5, 0.5, 0]]}}, "notes_on_the_results": {"notes": ["Another structure of this formula, one built by analogy with a form of Mn₂RhPt, in space group Fm-3m, lies 61 meV per atom above the crystal."]}, "run_times": {"relaxation_and_ground_state": ["The learned potential PET-OMat, first guess at the structure, which DFT may not use (4 atoms): 9 s on 4 vCPUs (AMD EPYC).", "r²SCAN single point, 14 runs: from 6 s (4 atoms, 588 k-points, light settings) to 35 s (8 atoms, 810 k-points, spin-polarised) on 4 vCPUs (AMD EPYC), summing to 3.1 min.", "r²SCAN relaxation (4 atoms, 686 k-points, spin-polarised, 6 steps): 12 s on 4 vCPUs (AMD EPYC).", "r²SCAN relaxation, 3 runs (spin-polarised): from 13 s (8 atoms, 384 k-points, 5 steps) to 19 s (4 atoms, 3,888 k-points, 5 steps) on 16 vCPUs (AMD EPYC), summing to 50 s.", "r²SCAN single point with band energies (4 atoms, 3,888 k-points, bands at 356 k-points, spin-polarised): 16 s on 16 vCPUs (AMD EPYC).", "r²SCAN single point with density of states (4 atoms, 2,662 k-points, spin-polarised): 28 s on 4 vCPUs (AMD EPYC).", "r²SCAN+SOC single point with density of states (4 atoms, 2,662 k-points): 26 s on 16 vCPUs (AMD EPYC).", "Together these used 40 vCPU-minutes."]}}